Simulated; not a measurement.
{"formula": "Mn2NiAl", "space_group": "I-4m2", "property": "orbital make-up of the electronic states", "method": {"name": "r²SCAN, with Löwdin's projections of the states", "program": "our DFT code", "known_error": "In our tests on 61 crystals, our DFT code and VASP agreed within 0.05 eV on a centre and 1 point on a share nine times in ten, but another choice of orbitals often changes a share by 10 to 60% of itself, and typically moves a centre by 0.1 eV, or by 0.3 for an early metal's d and 0.7 for a metal's p."}, "notes": ["Our DFT code projects the states on free atoms' orbitals, made orthogonal by Löwdin's method, and our own script averages over energy, so counts and shares are approximate.", "A shell's centre is the mean energy of the middle 80% of its filled states, over all its element's atoms, and its marks are the means around their 10% and 90% points. Its count includes its share of the bonds, so a formally empty shell has one too.", "Energies are from the Fermi level, and states are counted down to −12 eV, or −17 for Al 3p. A shell may have gaps between its marks, so its centre is a mean and needn't be a level. Weight in a distant band can pull a mark far out, and the centre too.", "Densities of states are of both spins, and are converged to about 5%, except beside narrow peaks and in dips. Those at the Fermi level are averaged over about 0.1 eV, so beside a steep edge they take in its tail.", "The rest of the states lies in shells that aren't named, such as most elements' outer s, or in no orbital, as between the atoms. Most metals' empty p shells aren't projected on, so their neighbours' counts and shares take in part of that weight.", "The remaining notes are on the crystal's structure and ground state.", "r²SCAN can give a metal moments that are too large, or that the real one lacks, and can choose the wrong order.", "r²SCAN's large moments on Mn made several metals' volumes over 5% too large in our tests."], "structure": {"cell": {"a": 3.851, "c": 6.821}, "sites": [["Mn", "2a", 0, 0, 0], ["Mn", "2c", 0, 0.5, 0.25], ["Ni", "2b", 0, 0, 0.5], ["Al", "2d", 0, 0.5, 0.75]], "relaxed_in": "r²SCAN", "starting_structure": "a calculated one from the Alexandria database"}, "values": {"filled_shells": {"Mn 3d": {"electrons_per_atom": 5.7, "centre_eV": -3.2, "lower_mark_eV": -4.8, "upper_mark_eV": -1.2}, "Ni 3d": {"electrons_per_atom": 8.9, "centre_eV": -2.42, "lower_mark_eV": -4.0, "upper_mark_eV": -1.4}, "Al 3p": {"electrons_per_atom": 2.8, "centre_eV": -3.74, "lower_mark_eV": -6.6, "upper_mark_eV": -0.9}}, "states_at_the_fermi_level_per_eV_per_atom": 0.35, "mean_states_per_eV_per_atom_in_ranges_from_the_fermi_level": {"−1.5 to 0 eV": 0.54, "−0.3 to 0 eV": 0.37, "0 to 0.3 eV": 0.49, "0 to 1.5 eV": 0.87}, "shares_at_the_fermi_level_percent": {"Mn 3d": 50, "Ni 3d": 28, "Al 3p": 13, "the rest": 9}, "states_at_the_fermi_level_per_eV_per_atom_of_its_element": {"Mn 3d": 0.35, "Ni 3d": 0.4, "Al 3p": 0.18}}, "ground_state": {"method": "r²SCAN", "program": "our DFT code", "energy_above_hull_meV_per_atom": 31, "magnetic_order": "ferrimagnetic"}, "notes_on_the_results": {"notes": ["Within 1.5 eV of the Fermi level the density of states, per eV and atom and averaged over about 0.1 eV, is highest (1.18) at the upper end of that range. Within 1.5 eV of the Fermi level it is lowest (0.32) at −0.05 eV.", "The remaining notes are on the crystal's structure and ground state.", "The crystal lies 31 meV per atom above another structure of this formula, one from our own calculations in space group P4/nmm."]}, "run_times": {"this_property": ["Our DFT code, r²SCAN single point with density of states (4 atoms, 11×11×11 k-mesh, 20×20×20 k-mesh for the density of states, spin-polarised): 29 s on 16 vCPUs (AMD EPYC)."]}}